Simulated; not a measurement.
{"formula": "Zr2N2Se", "space_group": "P-3m1", "property": "relaxed structure and formation energy", "method": {"name": "r²SCAN", "program": "dft", "known_error": "On compounds other than oxides and halides in our tests, it missed measured formation enthalpies by 0.06 eV per atom and volumes by 1.6% on average. Its competing phases and elements may have used one too. Put on one zero, their energies agreed within 0.13 meV per atom in nine of ten, but about one magnetic run in fifty ended in another state."}, "notes": ["A learned potential took the relaxation's first steps, and DFT finished it. No distortion of lower symmetry was looked for, except any that an order of spins or orbitals brings, so the crystal may be unstable against one.", "The hull is built from a list of measured and predicted phases of these elements, in the same method. Most of those were relaxed by a learned potential and then loosely by DFT, which in a few left the potential's cell as it was.", "In our tests the cohesive energies of 22 transition metals missed by 0.4 eV per atom on average, and a compound carries its elements' errors in proportion.", "The formation energy is relative to ω-Zr (lower in r²SCAN than its usual form), N₂ molecules and trigonal Se.", "The relaxed crystal is itself among the listed phases, one from the Materials Project."], "caution": "Some of these results are doubtful; see the notes after them.", "structure": {"cell": {"a": 3.649, "c": 6.657}, "sites": [["Zr", "2d", "1/3", "2/3", 0.3045], ["N", "2d", "1/3", "2/3", 0.6306], ["Se", "1a", 0, 0, 0]], "relaxed_in": "r²SCAN", "before_relaxation": {"source": "a calculated one from the Materials Project", "space_group": "P-3m1", "cell": {"a": 3.651, "c": 6.656}, "sites": [["Zr", "2d", "1/3", "2/3", 0.3043], ["N", "2d", "1/3", "2/3", 0.6308], ["Se", "1a", 0, 0, 0]]}}, "values": {"formation_energy_eV_per_atom": -1.879, "energy_above_hull_meV_per_atom": 13, "cohesive_energy_eV_per_atom": 6.58, "band_gap_eV": 0.66, "gap_is_direct": false, "least_direct_gap_eV": 1.86, "density_g_per_cm3": 6.26, "volume_Å3_per_atom": 15.35, "magnetic_order": "none", "dimensions_of_bonding": 3, "is_polar": false, "nearest_neighbours_Å": {"Zr–N": 2.15, "Zr–Se": 2.92}, "neighbours": {"Zr": "4 N (3 at 2.15 and 1 at 2.17 Å) and 3 Se at 2.92 Å", "N": "4 Zr (3 at 2.15 and 1 at 2.17 Å)", "Se": "6 Zr at 2.92 Å"}, "shortest_distances_of_other_pairs_Å": {"Zr–Zr": 3.35}, "lowest_mixture_of_other_formulas": [{"formula": "Zr3N4", "space_group": "Pnma", "share_of_atoms": 0.7, "formation_energy_eV_per_atom": -1.806, "structure_is_from": "the Materials Project"}, {"formula": "ZrSe2", "space_group": "P-3m1", "share_of_atoms": 0.3, "formation_energy_eV_per_atom": -1.577, "structure_is_from": "the Materials Project"}], "energy_above_that_mixture_meV_per_atom": -142}, "notes_on_the_results": {"notes": ["With a gap as narrow as this crystal's, r²SCAN can put the wrong valley lowest, as it does in Ge.", "Through its 4 N and 3 Se, Zr shares edges with 12 Zr, and corners with 3 Zr.", "The crystal lies 13 meV per atom above another structure of this formula, one from the Materials Project in space group P6_3/mmc. That structure has a formation energy of −1.892 eV per atom and 15.3 Å³ per atom, and is listed with 10 atoms in its primitive cell. On its own mesh of k-points, that structure's gap is 0.8 eV in r²SCAN (a full calculation, which looks between those k-points, may find it up to 1 eV narrower, or closed). The Materials Project or the COD lists a sample in that space group.", "No moments survive from a start with parallel spins.", "The band gap is indirect, from Γ to K. The least direct gap lies at K.", "At its size, the gap in r²SCAN is typically 20 to 40% too narrow, by our tests, and can be under half the real one."]}, "run_times": {"relaxation_and_ground_state": ["The learned potential PET-MAD, first guess at the structure, which DFT may not use (5 atoms): 10 s on 4 vCPUs (Intel Xeon).", "r²SCAN single point, 2 runs (5 atoms): 7 s (576 k-points) and 8 s (196 k-points, spin-polarised) on 4 vCPUs (AMD EPYC).", "r²SCAN relaxation (5 atoms, 288 k-points, 5 steps): 9 s on 4 vCPUs (AMD EPYC).", "r²SCAN single point with band energies, 2 runs (5 atoms, 375 k-points): 6 s (bands at 8 k-points) and 10 s (bands at 209 k-points) on 4 vCPUs (AMD EPYC).", "Together these used 3.3 vCPU-minutes."]}}